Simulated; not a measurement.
{"formula": "Y6SnTe3Se2", "space_group": "C2/m", "property": "relaxed structure and formation energy", "method": {"name": "r²SCAN+rVV10", "program": "dft"}, "notes": ["A learned potential took the relaxation's first steps, and DFT finished it. No distortion of lower symmetry was looked for, except any that an order of spins or orbitals brings, so the crystal may be unstable against one.", "The values with spin–orbit coupling rest on a further run, with no atom moved. All the others leave it out.", "The hull is built from a list of measured and predicted phases of these elements, in the same method. Most of those were relaxed by a learned potential and then loosely by DFT, which in a few left the potential's cell as it was.", "In our tests the cohesive energies of 22 transition metals missed by 0.4 eV per atom on average, and a compound carries its elements' errors in proportion.", "The states at the Fermi level are averaged over about 0.1 eV.", "A label such as Y1 counts that element's sites, in the structure's order.", "Our list of phases has no other structure of this formula, so none was compared."], "values": {"formation_energy_eV_per_atom": -1.65, "energy_above_hull_meV_per_atom": 24, "cohesive_energy_eV_per_atom": 5.19, "band_gap_eV": 0.0, "states_at_fermi_level_per_eV_per_atom": 0.41, "unenhanced_sommerfeld_coefficient_mJ_per_K2_per_mol_of_atoms": 0.96, "density_g_per_cm3": 6.02, "volume_Å3_per_atom": 27.42, "magnetic_order": "none", "formation_energy_with_spin_orbit_eV_per_atom": -1.645, "band_gap_with_spin_orbit_eV": 0.0, "states_at_fermi_level_with_spin_orbit_per_eV_per_atom": 0.41, "dimensions_of_bonding": 3, "is_polar": false, "nearest_neighbours_Å": {"Y–Se": 2.89, "Y–Sn": 2.96, "Y–Te": 3.09}, "neighbours": {"Y1": "2 Se at 2.89 Å, 1 Sn at 2.96 Å and 3 Te (1 at 3.09 and 2 at 3.13 Å)", "Y2": "2 Se at 2.90 Å, 1 Sn at 2.96 Å and 3 Te (1 at 3.10 and 2 at 3.14 Å)", "Sn": "6 Y at 2.96 Å [octahedron, angles 86 to 94°]", "Te1": "6 Y (2 at 3.09 and 4 at 3.14 Å)", "Te2": "6 Y (2 at 3.10, 2 at 3.13 and 2 at 3.14 Å)", "Se": "6 Y (2 at 2.89 and 4 at 2.90 Å)"}, "shortest_distances_of_other_pairs_Å": {"Y–Y": 3.94}, "lowest_mixture_of_other_formulas": [{"formula": "Y2TeSe", "space_group": "P6_3/mmc", "share_of_atoms": 0.487, "formation_energy_eV_per_atom": -1.85, "structure_is_by_analogy": true}, {"formula": "Y3SnTe2", "space_group": "C2/c", "share_of_atoms": 0.385, "formation_energy_eV_per_atom": -1.426, "structure_is_from": "Alexandria"}, {"formula": "Y5Se6", "space_group": "C2/m", "share_of_atoms": 0.07, "formation_energy_eV_per_atom": -2.163, "structure_is_from": "Alexandria"}, {"formula": "Y5Sn3Se", "space_group": "P6_3/mcm", "share_of_atoms": 0.058, "formation_energy_eV_per_atom": -1.234, "structure_is_by_analogy": true}], "energy_above_that_mixture_meV_per_atom": 24}, "structure": {"cell": {"a": 7.337, "b": 12.687, "c": 7.479, "beta": 109.03}, "sites": [["Y", "4i", 0.2659, 0, 0.7763], ["Y", "8j", 0.2455, 0.1699, 0.226], ["Sn", "2a", 0, 0, 0], ["Te", "2d", 0, 0.5, 0.5], ["Te", "4h", 0, 0.1644, 0.5], ["Se", "4g", 0, 0.3329, 0]], "relaxed_in": "r²SCAN+rVV10", "before_relaxation": {"source": "a calculated one from the Alexandria database", "space_group": "C2/m", "cell": {"a": 7.374, "b": 12.75, "c": 7.537, "beta": 109.01}, "sites": [["Y", "4i", 0.2676, 0, 0.7769], ["Y", "8j", 0.2461, 0.1707, 0.2261], ["Sn", "2a", 0, 0, 0], ["Te", "2d", 0, 0.5, 0.5], ["Te", "4h", 0, 0.1637, 0.5], ["Se", "4g", 0, 0.3326, 0]]}}, "notes_on_the_results": {"notes": ["Through its 3 Te and 2 Se, each Y shares edges with 8 Y, and corners with 9 Y (Y–Se/Te–Y 87 to 180°). That count leaves out Sn.", "The formation energy is relative to hcp Y (ferromagnetic in r²SCAN+rVV10, unlike the real metal; the moments lower that metal by about 40 meV per Y atom), grey Sn, trigonal Te and trigonal Se.", "No lower state came from starting with parallel spins."], "on_the_method": {"known_error": "On compounds with a large volume per atom in our tests, it missed measured formation enthalpies by 0.06 eV per atom and volumes by 1.7% on average. Its competing phases and elements may have used any of our builds. Put on one zero, their energies agreed within 0.13 meV per atom in nine of ten, but about one magnetic run in fifty ended in another state."}}, "run_times": {"relaxation_and_ground_state": ["The learned potential PET-MAD, first guess at the structure, which DFT may not use (12 atoms): 13 s on 4 vCPUs (AMD EPYC).", "r²SCAN+rVV10 single point (12 atoms, 3×3×3 k-mesh, spin-polarised): 23 s on 4 vCPUs (AMD EPYC).", "r²SCAN+rVV10 single point, 4 runs (12 atoms): from 6 s (96 k-points, light settings) to 17 s (256 k-points) on 16 vCPUs (AMD EPYC), summing to 49 s.", "r²SCAN+rVV10 relaxation (12 atoms, 5×5×5 k-mesh, 4 steps): 14 s on 16 vCPUs (AMD EPYC).", "r²SCAN+rVV10 single point with band energies (12 atoms, 135 k-points, bands at 209 k-points): 22 s on 16 vCPUs (AMD EPYC).", "r²SCAN+rVV10 single point with density of states (12 atoms, 63 k-points, 504-point k-mesh for the density of states): 17 s on 16 vCPUs (AMD EPYC).", "r²SCAN+rVV10+SOC single point with density of states (12 atoms, 63 k-points, 504-point k-mesh for the density of states): 55 s on 16 vCPUs (AMD EPYC).", "Together these used 44 vCPU-minutes."]}}